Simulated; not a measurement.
{"formula": "Bi3SbTe6", "space_group": "R-3m", "property": "a dopant's or impurity's charge states, levels and formation energy", "of": {"defect": "interstitial Zn"}, "series": ["Guests between the atoms in Bi3SbTe6 (R-3m)", "Zn between the atoms in different crystals"], "results": {"r²SCAN+rVV10": {"method": {"name": "r²SCAN+rVV10 supercell at one k-point, searched from several starting structures in PBEsol, corrected for its size, and set against HSE06's band edges, with the energies of the states that are stable or nearly so from a larger supercell of 120 atoms at four k-points", "program": "VASP 6.6.1 for the supercells and the alignment of the band edges, and our DFT code for the host's permittivities, gap in HSE06 and competing phases, with our own scripts for the search, the relaxations and the size correction", "known_error": "As it's run here, against 10 measured levels of interstitials (all in Si or Ge), this method was 0.08 eV off on average, or 7% of the gap (18% at worst), where guessing mid-gap is 27% off. Any that it didn't find in the gap (2) count as at its edge. That passed our mark. For impurities of all sorts it missed our pass mark in Ge, since it lacked over a fifth of the levels and it often mistook the change from one guest to another: 29 levels were 24% of the gap off on average, and mostly too high. The tests of the method as it's run here weren't blind: the calculation, and our rules for which values count, were refined after results on those cases had been seen, though nothing was fitted to them. Formation energies were checked only for 8 interstitial 3d metals in Si, and were 0.43 eV (16%) from measured ones on average, and mostly too low.", "formation_energies": "They are VASP's, all lowered by 0.05 eV, which is our DFT code's difference from it on single points at a charge of +2, each with its own elements. That is because VASP's PAW files here are lighter."}, "values": {"host_band_gap_in_HSE06_eV": 0.7, "stable_charges": [2, 0], "further_charges_may_be_stable": true, "transition_levels": [{"charges": "+2/0", "above_valence_band_eV": 0.49, "below_conduction_band_eV": 0.21}], "formation_energy_with_fermi_level_at_valence_band_top_eV": {"+2": 0.25, "0": 1.23}, "formation_energy_with_fermi_level_in_mid_gap_eV": 0.95, "growth_for_these_energies": {"favours_the_defect": "most", "chemical_potentials_from_elements_at_0_K_eV": {"Zn": -0.85}, "in_equilibrium_with": ["elemental Sb", "solid Sb₂Te₃ from the Materials Project", "solid ZnTe from the Materials Project"]}}, "bader_charges": {"method": "Bader's partition of r²SCAN+rVV10's density in our DFT code, on VASP's structures and spins, in units of e. They are usually much smaller than formal charges.", "by_the_cell's_charge": {"+2": {"guest": 0.55, "nearest_neighbours": [{"element": "Te", "count": 4, "mean_charge": -0.46, "in_the_perfect_crystal": -0.4}]}, "0": {"guest": 0.44, "nearest_neighbours": [{"element": "Sb", "count": 1, "mean_charge": 0.28, "in_the_perfect_crystal": 0.58}, {"element": "Te", "count": 3, "mean_charge": -0.64, "in_the_perfect_crystal": -0.6}]}}}, "second_code": {"method": "Our DFT code repeated the stable states in r²SCAN+rVV10 as single points on VASP's structures and spins, with its own PAW files and its own energies of the elements. It then searched each for a lower electronic state, with the spin free and the atoms held. The structures, the band edges, any change in a larger supercell and any hydrogen-like estimate are taken from the first calculation, so those aren't checked.", "levels_above_valence_band": {"(+2/0)": {"VASP_eV": 0.49, "dft_eV": 0.49, "difference_as_percent_of_the_gap": 0.0}}, "formation_energy_from_the_elements_in_mid_gap": {"VASP_eV": 0.15, "dft_eV": 0.1, "difference_as_percent": -32.7}, "search_by_charge": {"+2": "It found no state more than 0.05 eV lower.", "0": "It found no state more than 0.05 eV lower."}}, "g0w0": {"method": "Our DFT code ran G₀W₀ from r²SCAN, without spin–orbit coupling, on the host's own cell, with a k-mesh of 2×2×2, and on the defect's closed shells, with the supercell's 60 sites and one k-point. A closed shell's quasiparticle gives the level with the atoms held, and our own code corrects that for the cell's size, taking its charge as a point. VASP's energy of the relaxation that follows is added where an electron leaves, and subtracted where one arrives. A level that takes several electrons at once is the mean of its steps. These levels weren't converged in the cell's size or checked against measurements, and a d or f level can depend strongly on the functional from which G₀W₀ starts.", "host's_gap_eV": 0.68, "levels": {"(+2/0)": {"r²SCAN+rVV10's_level_as_percent_of_HSE06's_gap": 70, "G₀W₀'s_level_above_its_valence_band_eV": 0.48, "as_percent_of_its_gap": 71, "steps": [{"from_charge": 2, "to_charge": 1, "G₀W₀'s_level_with_the_atoms_held_eV": 0.98, "r²SCAN+rVV10's_relaxation_energy_eV": 0.22, "change_in_a_larger_supercell_eV": -0.03}, {"from_charge": 0, "to_charge": 1, "G₀W₀'s_level_with_the_atoms_held_eV": -0.04, "r²SCAN+rVV10's_relaxation_energy_eV": 0.3, "change_in_a_larger_supercell_eV": -0.04}]}}}}, "HSE06": {"method": {"name": "HSE06 supercell at one k-point, with the atoms relaxed from where r²SCAN+rVV10 left them after a search in PBEsol, and corrected for its size, with r²SCAN+rVV10's changes of energy in a larger supercell of 120 atoms at four k-points", "program": "Our DFT code, after the semilocal runs in VASP 6.6.1, with our own scripts for the search, the relaxations and the size correction", "known_error": "As it's run here, against 9 measured levels of interstitials (all in Si or Ge), this method was 0.13 eV off on average, or 12% of the gap (28% at worst), where guessing mid-gap is 26% off. Any that it didn't find in the gap (2) count as at its edge. That missed our pass mark, since it lacked over a fifth of the levels. It gave no value for 1 more. For impurities of all sorts it missed our pass mark in Ge, since it lacked over a fifth of the levels and it often mistook the change from one guest to another: 30 levels were 24% of the gap off on average, and mostly too high. The tests of the method as it's run here weren't blind: the calculation, and our rules for which values count, were refined after results on those cases had been seen, though nothing was fitted to them."}, "values": {"host_band_gap_eV": 0.72, "stable_charges": [2, 0], "further_charges_may_be_stable": true, "transition_levels": [{"charges": "+2/0", "above_valence_band_eV": 0.52, "below_conduction_band_eV": 0.2}]}, "second_code": {"method": "For a random sample, VASP repeated this study in HSE06 with its own PAW files, from the same structures of r²SCAN's, which it relaxed. It shares the host's gap, the step from the supercell's k-point to the valence-band top, the permittivity and r²SCAN's changes in a larger supercell. It tried only the spins that r²SCAN had, and made no search for a lower state.", "levels_above_valence_band": {"(+2/0)": {"dft_eV": 0.52, "VASP_eV": 0.51, "difference_as_percent_of_the_gap": -1.3}}, "formation_energy_from_the_elements_in_mid_gap": {"dft_eV": -0.09, "VASP_eV": -0.15}}}, "DD-RSH-CAM": {"method": {"name": "DD-RSH-CAM supercell at one k-point, with the atoms relaxed from where r²SCAN+rVV10 left them after a search in PBEsol, and corrected for its size, with r²SCAN+rVV10's changes of energy in a larger supercell of 120 atoms at four k-points", "program": "Our DFT code, after the semilocal runs in VASP 6.6.1, with our own scripts for the search, the relaxations and the size correction", "known_error": "As it's run here, against 9 measured levels of interstitials (all in Si or Ge), this method was 0.23 eV off on average, or 20% of the gap (54% at worst), and mostly too high, where guessing mid-gap is 26% off. Any that it didn't find in the gap (2) count as at its edge. That missed our pass mark, since it lacked over a fifth of the levels. It gave no value for 1 more. For impurities of all sorts it missed our pass mark in Ge, since it lacked over a fifth of the levels and it often mistook the change from one guest to another: 30 levels were 23% of the gap off on average, and mostly too high. The tests of the method as it's run here weren't blind: the calculation, and our rules for which values count, were refined after results on those cases had been seen, though nothing was fitted to them."}, "values": {"host_band_gap_eV": 0.56, "stable_charges": [2, 0], "further_charges_may_be_stable": true, "transition_levels": [{"charges": "+2/0", "above_valence_band_eV": 0.4, "below_conduction_band_eV": 0.16}]}, "second_code": {"method": "For a random sample, VASP repeated this study in DD-RSH-CAM with its own PAW files, from the same structures of r²SCAN's, which it relaxed. It shares the host's gap, the step from the supercell's k-point to the valence-band top, the permittivity and r²SCAN's changes in a larger supercell. It tried only the spins that r²SCAN had, and made no search for a lower state.", "levels_above_valence_band": {"(+2/0)": {"dft_eV": 0.4, "VASP_eV": 0.33, "difference_as_percent_of_the_gap": -11.7}}}}}, "agreement": "The functionals r²SCAN+rVV10, HSE06 and DD-RSH-CAM agree that this defect can turn positive (a donor level), and that it is stable at a charge of +2 and 0. A level counts here however deep it is, and needn't dope the crystal. Further charges may be stable in each. The one level that can be compared is (+2/0): r²SCAN+rVV10, HSE06 and DD-RSH-CAM put it 70%, 72% and 71% of the way up their gaps, and differ by 2% of the gap. These results aren't independent: the hybrids start from r²SCAN+rVV10's structures and spins, or from each other's, and try no other charge, and r²SCAN+rVV10 takes HSE06's band edges.", "formation_energy_from_the_elements_in_mid_gap": {"about": "The guest comes from its element at 0 K, and any atom that it replaces returns to its own, so no compound limits their chemical potentials. The Fermi level is in the middle of HSE06's gap, and each method has its own lowest charge there. The elements have r²SCAN's structures and magnetic orders in each method, but for weak moments and moves worth under 0.05 eV, and any change that r²SCAN found in a larger supercell is added in each. Unless it's noted otherwise, the r²SCAN and rev-vdW-DF2 values are VASP's, shifted by our DFT code's difference from it on single points in r²SCAN. The HSE06 value comes from the same code and supercells as its levels, with no dispersion forces. The rev-vdW-DF2 value comes from single points in VASP on r²SCAN's structures and spins, at each charge within 0.5 eV of the lowest in r²SCAN. HSE06's and rev-vdW-DF2's formation energies haven't been checked against measurements.", "r²SCAN+rVV10": {"program": "VASP, shifted towards our DFT code", "charge": 2, "energy_eV": 0.1}, "HSE06": {"program": "our DFT code", "charge": 2, "energy_eV": -0.09, "by_charge_with_fermi_level_at_valence_band_top_eV": {"+2": -0.81, "0": 0.23}}, "rev-vdW-DF2": {"program": "VASP, shifted towards our DFT code", "charge": 2, "energy_eV": 0.23}, "agreement": {"on_the_sign": "too near zero to tell", "spread_eV": 0.32, "spread_as_percent_of_the_mean_size": 229}}, "explaining_quantities": {"about": "These are for the first supercell, and the charges that came out stable, except those whose energy is only an estimate. Each functional relaxes from the last one's structure, and stops once it's predicted to gain under 8 meV more (16 in r²SCAN, after its first step), so distances may be a few hundredths of an Å off its own minimum, or still the last one's. One k-point can split bonds that should be equal, by as much as 6% for a soft centre in a narrow gap, and so a splitting of that size doesn't show a real distortion. A guest's move off its site may be false too. Orbitals are Kohn–Sham ones at the supercell's one k-point, which misses the band edges, and count from that functional's own valence-band top with no correction for the cell's charge, so they aren't transition levels. The nearest atoms needn't all be bonded.", "host_band_edges_on_r²SCAN+rVV10's_structure_with_the_mean_potentials_aligned": {"r²SCAN+rVV10": {"valence_band_top_eV": 0.0, "conduction_band_bottom_eV": 0.53}, "HSE06": {"valence_band_top_eV": -0.16, "conduction_band_bottom_eV": 0.54}}, "host_static_permittivity_in_r²SCAN_principal_values": [25.4, 127.7, 127.7], "r²SCAN+rVV10": {"moments_and_shares": "within VASP's atomic spheres", "by_charge": {"+2": {"no_atom_moved_in_this_functional": true, "nearest_atoms_Å": {"Te": [2.59, 2.65, 2.65, 2.66]}, "largest_move_of_a_host_atom_Å": 0.4, "the_cell's_moment_μB": 0, "highest_filled_orbital": {"eV": -0.42, "percent_on_the_guest": 0}, "lowest_empty_orbital": {"eV": 0.82, "percent_on_the_guest": 7}}, "0": {"nearest_atoms_Å": {"Sb": [2.62], "Te": [2.69, 2.69, 2.72]}, "largest_move_of_a_host_atom_Å": 1.67, "the_cell's_moment_μB": 0, "highest_filled_orbital": {"eV": -0.09, "percent_on_the_guest": 1}, "lowest_empty_orbital": {"eV": 0.97, "percent_on_the_guest": 0}}}}, "HSE06": {"moments_and_shares": "Hirshfeld's and Voronoi's, in our DFT code", "by_charge": {"+2": {"nearest_atoms_Å": {"Te": [2.57, 2.66, 2.66, 2.66]}, "largest_move_of_a_host_atom_Å": 0.39, "the_cell's_moment_μB": 0, "highest_filled_orbital": {"eV": -0.38, "percent_on_the_guest": 1}, "lowest_empty_orbital": {"eV": 1.16, "percent_on_the_guest": 3}}, "0": {"nearest_atoms_Å": {"Sb": [2.63], "Te": [2.7, 2.7, 2.73]}, "largest_move_of_a_host_atom_Å": 1.71, "the_cell's_moment_μB": 0, "highest_filled_orbital": {"eV": -0.09, "percent_on_the_guest": 1}, "lowest_empty_orbital": {"eV": 1.23, "percent_on_the_guest": 0}}}}, "DD-RSH-CAM": {"moments_and_shares": "Hirshfeld's and Voronoi's, in our DFT code", "by_charge": {"+2": {"nearest_atoms_Å": {"Te": [2.61, 2.68, 2.69, 2.69]}, "largest_move_of_a_host_atom_Å": 0.42, "the_cell's_moment_μB": 0, "highest_filled_orbital": {"eV": -0.42, "percent_on_the_guest": 0}, "lowest_empty_orbital": {"eV": 0.95, "percent_on_the_guest": 4}}, "0": {"nearest_atoms_Å": {"Sb": [2.66], "Te": [2.72, 2.73, 2.75]}, "largest_move_of_a_host_atom_Å": 1.74, "the_cell's_moment_μB": 0, "highest_filled_orbital": {"eV": -0.14, "percent_on_the_guest": 1}, "lowest_empty_orbital": {"eV": 1.07, "percent_on_the_guest": 0}}}}}, "structure": {"host": {"relaxed_in": "r²SCAN+rVV10", "relaxed_by": "our DFT code", "cell": {"a": 8.738, "c": 31.27}, "sites": [["Bi", "18h", 0.1658, 0.8342, 0.7317], ["Sb", "6c", 0, 0, 0.3973], ["Te", "3a", 0, 0, 0], ["Te", "6c", 0, 0, 0.2124], ["Te", "9e", 0.5, 0, 0], ["Te", "18h", 0.162, 0.838, 0.5479]], "starting_structure": "an ordered model of a disordered alloy, made by putting other elements into a structure from the Materials Project or the Crystallography Open Database and relaxing it with the learned potential PET-OMat"}, "defect_in_r²SCAN+rVV10": {"supercell_vectors_Å": [[-4.369, -2.523, -10.423], [8.738, 5.045, -10.423], [0.0, -15.135, 0.0]], "the_16_nearest_atoms_from_the_guest_by_charge_Å": {"+2": [["Te", -0.03, -0.01, 2.59], ["Te", -2.21, -1.28, -0.71], ["Te", 2.22, -1.28, -0.68], ["Te", 0.0, 2.57, -0.68], ["Bi", 2.25, 1.3, -2.39], ["Bi", -0.01, -2.58, -2.44], ["Bi", -2.25, 1.29, -2.44], ["Te", 0.04, 0.03, -4.39], ["Bi", 2.28, 1.32, 4.1], ["Bi", -0.01, -2.67, 4.1], ["Te", 2.2, -3.75, 2.25], ["Bi", -2.32, 1.33, 4.1], ["Te", -2.15, 3.78, 2.25], ["Te", 4.36, -0.03, 2.25], ["Te", 2.15, 3.79, 2.24], ["Te", -2.25, -3.77, 2.27]], "0": [["Sb", 0.02, 0.04, 2.61], ["Te", -2.16, -1.22, -1.06], ["Te", 2.16, -1.22, -1.05], ["Te", 0.0, 2.52, -1.04], ["Bi", 0.0, -2.49, -3.15], ["Bi", 2.24, 1.32, -3.08], ["Bi", -2.18, 1.28, -3.14], ["Te", -0.02, -2.89, 2.83], ["Te", -2.53, 1.48, 2.83], ["Te", 2.59, 1.53, 2.8], ["Bi", 2.18, -3.8, 0.96], ["Bi", -2.22, -3.79, 0.97], ["Bi", -4.41, 0.02, 0.96], ["Bi", 4.42, 0.04, 0.93], ["Bi", -2.22, 3.83, 0.96], ["Bi", 2.21, 3.86, 0.93]]}}}, "notes": {"on all the methods": ["Charges from +4 to 0 were calculated, in a supercell of 60 atoms whose images lie 11.6 Å apart. There, at one mean-value k-point, away from Γ, VASP relaxed 109 defect structures with PBEsol, and then, with r²SCAN+rVV10, the best at each charge that the defect held. A relaxation stops, often at its first step in the second functional, once it is predicted to gain under 4 meV more in the first or 8 meV in the second (16 after its first step), and that gain is counted. One that runs out of steps may have up to 50 meV left. The size correction (after Kumagai and Oba) uses a static permittivity of 25 to 128 by axis. Of the structures in PBEsol, 72 began from random places, at charges of +2, +1 and 0. An earlier best structure at each such charge was also relaxed further in PBEsol, towards a tolerance of 0.2 meV. Where PBEsol left other forms near the best there, the lowest few were relaxed in r²SCAN+rVV10 too. Last, three in PBEsol began from the best structure of a nearby charge. That stage, with its finds carried to nearby charges, lowered the first supercell's own state by 0.15 eV at +1 and 0.62 eV at 0. Since the first supercell's size can decide between close structures, one more of them, at a charge of +2, was relaxed in r²SCAN+rVV10 in a larger one too. No clearly lower state came of that.", "No run was made at a negative charge, since the search stops where PBEsol shows no level of the defect's own for more electrons, so such a state isn't ruled out.", "Only its likeliest places and some random ones were calculated, so a lower one may have been missed.", "A guest that takes a host atom's site, and leaves that atom between the others, can count as this defect too, but the search often misses such forms. The values aren't compared with those of the two as separate defects, which may cost less.", "Only the nearest neighbours are listed, so longer bonds may be left out.", "Every value leaves out spin–orbit coupling, which in r²SCAN+rVV10 narrows the host's gap by 0.46 eV (84%).", "The host was relaxed with its symmetry kept. On a coarser k-mesh that both codes took, VASP's gap with the supercell's PAW files differs from our DFT code's in HSE06 by −0.063 eV (−9.0%), and in DD-RSH-CAM by −0.051 eV (−9.0%). The conduction-band bottom is set by our DFT code's gap, so depths below it from VASP's cells would change by as much against VASP's own.", "DD-RSH-CAM's share of exact exchange comes from the electronic permittivity in r²SCAN, and wasn't made self-consistent. Fitted to the screening in the random-phase approximation on r²SCAN's bands, its inverse range is 1.16 Å⁻¹.", "Spin–orbit coupling closes the host's gap in r²SCAN, or nearly does, and may invert its bands, so that gap's change may understate how far the edges move.", "The search can still miss a lower structure. In 91 settled defects of a random sample, twelve further random starting structures at each charge that they held lowered the least energy at some Fermi level by over 0.1 eV in 11, in r²SCAN's first supercell. The median of those falls was 0.4 eV (17% of the gap), and the largest 1.9 eV. Counting unstable charges too, 27 of 424 states fell by over 0.1 eV. This record's search had one more round than was tested there, and how often that still misses a structure wasn't measured.", "At a charge of +1, the search's last stage replaced its earlier state, for a gain of under 0.5 eV. That earlier state could still be the lower in a larger supercell or a hybrid.", "To scale any error here, 0.1 eV is 14% of this crystal's gap in HSE06. The tests and other runs of ours that the methods' notes cite mostly used earlier builds of the programs."], "on r²SCAN+rVV10": ["Aligned by the mean electrostatic potential, HSE06's valence-band top lies 0.16 eV below r²SCAN+rVV10's, and its conduction-band bottom level with r²SCAN+rVV10's, whose gap is 0.53 eV with the supercell's settings. Unless it is said below, a deep level stays put while those edges move, so its depth changes by that edge's shift.", "With r²SCAN+rVV10, VASP also relaxed the states that are stable or nearly so in a larger supercell, of 120 atoms whose images lie 16.9 Å apart, and corrected them likewise. That changed their energies by 0.00 eV at +2, −0.03 eV at +1 and −0.08 eV at 0. In that cell they and the perfect crystal were last relaxed with four k-points in place of one, which by itself changed their energies by up to 0.09 eV. The results include those changes, while the structures are the first cell's. Any other charge takes the change of the nearest one that was repeated. Counting from the valence-band top, the first cell alone gave (+2/0) at 0.53 eV.", "The level (+2/0) takes more than one electron at once (negative U), and there the charge +1 lies 0.21 eV higher by a hydrogen-like estimate.", "At a charge of +2, it has 4 Te at 2.59 to 2.66 Å. At a charge of 0, it has 1 Sb at 2.62 Å and 3 Te at 2.69 to 2.72 Å, and one Sb atom has moved 1.7 Å away from it.", "These energies put the crystal 1 meV per atom above its competing phases of other formulas, which is within the functional's error, so it is taken as level with them, which narrows the chemical potentials' range or fixes them. From its element at 0 K, whatever else that would form, it costs 0.85 eV less.", "The chemical potentials rest on energies at 0 K in r²SCAN+rVV10, by our DFT code, of the elements, the host and any competing phases, each relaxed within its symmetry and searched for lower magnetic states in small cells. Those phases were picked from lists of known and predicted crystals by earlier calculations and learned potentials' estimates, so one may have been missed. Unmeasured cells that seem to be only the host with a little of the guest weren't counted."], "on HSE06": ["Our DFT code then relaxed the perfect cell and three of the defect's structures in HSE06, on the same lattice but without dispersion forces. The perfect cell's atoms moved by up to 0.04 Å, which gained 0.05 eV, and the defect's structures were given the same moves beforehand. The valence-band top and the gap of 0.72 eV are HSE06's by our DFT code for the crystal's own cell, whose atoms were relaxed likewise, but on a k-mesh and with its symmetry kept. That widened the gap by 0.02 eV.", "At each structure's end our DFT code searched for a lower electronic state, with the net spin free. The atoms were held in that search, so it can miss a state that is lower only once they have moved. For the states that count it found none more than 0.03 eV lower.", "With r²SCAN+rVV10, VASP also relaxed the states that are stable or nearly so in a larger supercell, of 120 atoms whose images lie 16.9 Å apart, and corrected them likewise. That changed their energies by 0.00 eV at +2, −0.03 eV at +1 and −0.08 eV at 0. In that cell they and the perfect crystal were last relaxed with four k-points in place of one, which by itself changed their energies by up to 0.09 eV. HSE06 wasn't run in that cell, and its energies at those charges are given the same changes. Any other charge takes the change of the nearest one that was repeated.", "As the Fermi level rises through the gap, the defect's charge goes from +2 to 0. (+2/0) lies 0.52 eV above the valence-band top and 0.20 eV below the conduction-band bottom. It takes more than one electron at once (negative U), and there the charge +1 lies 0.20 eV higher by a hydrogen-like estimate. No negative state was found to be stable in the gap.", "Counting from the valence-band top, the study from r²SCAN+rVV10's energies, in HSE06's gap of 0.70 eV on r²SCAN's structure, has (+2/0) at 0.49 eV.", "At a charge of +2, it has 4 Te at 2.57 to 2.66 Å. At a charge of 0, it has 1 Sb at 2.63 Å and 3 Te at 2.71 Å, and one Sb atom has moved 1.7 Å away from it.", "The defect's own relaxation in HSE06 gained 0.04 eV at +2, 0.01 eV at +1 and 0.02 eV at 0."], "on DD-RSH-CAM": ["Our DFT code then relaxed the perfect cell and three of the defect's structures in DD-RSH-CAM, on the same lattice but without dispersion forces. The perfect cell's atoms moved by up to 0.02 Å, which gained 0.01 eV, and the defect's structures were given the same moves beforehand. The valence-band top and the gap of 0.56 eV are DD-RSH-CAM's by our DFT code for the crystal's own cell, whose atoms were relaxed likewise, but on a k-mesh and with its symmetry kept. That hardly changed the gap. DD-RSH-CAM's share of exact exchange falls from 100% at short range to 4% at long range, which is the inverse of the crystal's electronic permittivity, and is half way between at 0.4 Å.", "At each structure's end our DFT code searched for a lower electronic state, with the net spin free. The atoms were held in that search, so it can miss a state that is lower only once they have moved. For the states that count it found none more than 0.03 eV lower.", "With r²SCAN+rVV10, VASP also relaxed the states that are stable or nearly so in a larger supercell, of 120 atoms whose images lie 16.9 Å apart, and corrected them likewise. That changed their energies by 0.00 eV at +2, −0.03 eV at +1 and −0.08 eV at 0. In that cell they and the perfect crystal were last relaxed with four k-points in place of one, which by itself changed their energies by up to 0.09 eV. DD-RSH-CAM wasn't run in that cell, and its energies at those charges are given the same changes. Any other charge takes the change of the nearest one that was repeated.", "As the Fermi level rises through the gap, the defect's charge goes from +2 to 0. (+2/0) lies 0.40 eV above the valence-band top and 0.16 eV below the conduction-band bottom. It takes more than one electron at once (negative U), and there the charge +1 lies 0.16 eV higher by a hydrogen-like estimate. No negative state was found to be stable in the gap.", "Counting from the valence-band top, the study from r²SCAN+rVV10's energies, in HSE06's gap of 0.7 eV, has (+2/0) at 0.49 eV. That puts (+2/0) 0.21 eV below HSE06's conduction-band bottom.", "At a charge of +2, it has 4 Te at 2.61 to 2.69 Å. At a charge of 0, it has 1 Sb at 2.66 Å and 3 Te at 2.73 Å, and one Sb atom has moved 1.7 Å away from it.", "The defect's own relaxation in DD-RSH-CAM gained 0.01 eV at +2, 0.03 eV at +1 and 0.03 eV at 0."]}, "run_times": ["HSE06 single point, with a search for lower states, in our DFT code (60 atoms): 15 s on one H200.", "HSE06 relaxation, with a search for lower states, in our DFT code (60 atoms): 18 s on one H200.", "HSE06 band edges of the host in our DFT code (20 atoms): 23 s on 16 vCPUs (AMD EPYC).", "HSE06 relaxation of the host's own cell in our DFT code (20 atoms): 63 s on 8 vCPUs (AMD EPYC).", "HSE06 band edges of the host in our DFT code (20 atoms): 155 s on 8 vCPUs (Intel Xeon).", "HSE06 relaxation, with a search for lower states, in our DFT code, 3 runs (61 atoms): 352 to 916 s each on 8 vCPUs (AMD EPYC).", "DD-RSH-CAM single point, with a search for lower states, in our DFT code (60 atoms): 30 s on one H200.", "DD-RSH-CAM relaxation, with a search for lower states, in our DFT code (60 atoms): 13 s on one H200.", "DD-RSH-CAM band edges of the host in our DFT code (20 atoms): 44 s on 16 vCPUs (AMD EPYC).", "DD-RSH-CAM relaxation of the host's own cell in our DFT code (20 atoms): 223 s on 8 vCPUs (Intel Xeon).", "DD-RSH-CAM band edges of the host in our DFT code (20 atoms): 134 s on 8 vCPUs (Intel Xeon).", "DD-RSH-CAM relaxation, with a search for lower states, in our DFT code, 3 runs (61 atoms): 547 to 2,140 s each on 8 vCPUs (AMD EPYC, Intel Xeon).", "HSE06 single point of a reference in our DFT code (2 atoms): 15 s on 8 vCPUs (AMD EPYC).", "r²SCAN+rVV10 single point, with a search for lower states, in our DFT code, 3 runs (60 to 61 atoms): 71 to 187 s each on 8 vCPUs (AMD EPYC, Intel Xeon).", "r²SCAN+rVV10 single point of a reference in our DFT code (2 atoms): 6 s on 8 vCPUs (AMD EPYC).", "G₀W₀ of the host in our DFT code (20 atoms): 96 s on 16 vCPUs (Intel Xeon).", "G₀W₀ of a doped supercell in our DFT code, 2 runs (61 atoms): 177 to 189 s each on 16 vCPUs (AMD EPYC)."]}